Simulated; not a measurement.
{"formula": "CaMg(HAsO4)2·2H2O", "space_group": "P-1", "property": "spin–orbit splittings at the band edges", "method": {"name": "r²SCAN with spin–orbit coupling", "program": "dft", "known_error": "In our tests on 11 semiconductors with no atom heavier than tellurium, r²SCAN's split-off energies were typically 5% under the measured ones (in Carrier and Wei, arXiv:cond-mat/0403409), while its gaps are usually too narrow, and its spin splittings have had only one test against measurement (Sakano et al., arXiv:1205.3005)."}, "notes": ["The bands, and so the gap, were made self-consistent with spin–orbit coupling, with no atom moved.", "The crystal has an inversion, which with time reversal keeps every level twofold, so no band's spins are split.", "Coordinates of k are in the reciprocal axes of the conventional cell.", "The remaining notes are on the crystal's structure and ground state.", "The gap in r²SCAN+rVV10 is typically 20 to 30% too narrow, by our tests."], "structure": {"cell": {"a": 6.837, "b": 7.458, "c": 8.326, "alpha": 83.91, "beta": 82.8, "gamma": 82.06}, "sites": [["Ca", "2i", 0.133, 0.3924, 0.1701], ["Mg", "2i", 0.341, 0.6487, 0.4218], ["H", "2i", 0.149, 0.0995, 0.9435], ["H", "2i", 0.2166, 0.0117, 0.107], ["H", "2i", 0.2419, 0.9661, 0.6815], ["H", "2i", 0.2908, 0.0059, 0.3432], ["H", "2i", 0.4276, 0.718, 0.046], ["H", "2i", 0.499, 0.0828, 0.7333], ["As", "2i", 0.1642, 0.2701, 0.575], ["As", "2i", 0.3672, 0.6291, 0.8099], ["O", "2i", 0.0597, 0.6287, 0.3546], ["O", "2i", 0.135, 0.1157, 0.059], ["O", "2i", 0.162, 0.1864, 0.3975], ["O", "2i", 0.1805, 0.524, 0.9065], ["O", "2i", 0.2307, 0.0923, 0.7199], ["O", "2i", 0.3064, 0.7618, 0.6436], ["O", "2i", 0.3438, 0.405, 0.5663], ["O", "2i", 0.3622, 0.8955, 0.2921], ["O", "2i", 0.421, 0.516, 0.2112], ["O", "2i", 0.4258, 0.7825, 0.9368]], "relaxed_in": "r²SCAN+rVV10", "starting_structure": "a calculated one from the Open Quantum Materials Database"}, "values": {"r²SCAN_gap_without_the_coupling_eV": 4.91, "r²SCAN_gap_with_the_coupling_eV": 4.91, "valence_top_at": "near k = (−0.38, 0.38, 0.29)", "conduction_bottom_at": "Γ", "valence_spin_splitting_meV": 0, "valence_spin_splitting_coefficient_α_eV_Å": 0, "conduction_spin_splitting_meV": 0, "conduction_spin_splitting_coefficient_α_eV_Å": 0}, "ground_state": {"method": "r²SCAN+rVV10", "program": "dft", "energy_above_hull_meV_per_atom": 14, "magnetic_order": "none"}, "notes_on_the_results": {"notes": ["Without the coupling, neither edge is a threefold level that lies clear of the other bands, so no split-off energy is given."]}, "run_times": {"this_property": ["r²SCAN single point, 2 runs (40 atoms): 14 s (24 k-points) and 23 s (108 k-points) on 16 vCPUs (Intel Xeon).", "r²SCAN single point with band energies, 2 runs (40 atoms, 24 k-points): 16 s (bands at 22 k-points) and 36 s (bands at 114 k-points) on 16 vCPUs (Intel Xeon).", "r²SCAN+SOC single point with band energies (40 atoms, 24 k-points, with a search for the band edges over many further k-points): 20 s on 16 vCPUs (Intel Xeon).", "Together these used 29 vCPU-minutes."]}}